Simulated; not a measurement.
{"material": "amorphous SiO₂/largely crystalline HfO₂ with an oxide layer of C", "family": "dipole layers between amorphous silica and largely crystalline hafnia", "design": {"dopant": "C", "codopant": null, "share": 50}, "added_cations_1e14_per_cm2": {"C": 7.26}, "method": "Learned potentials made this structure. NEP89 quenched the two films, and PET-MAD relaxed them, and then, with every mass set to 25 u, melted the middle of the stack at 5000 K, held it at 3200 K for 4.5 ps, cooled it to 1400 K in 9 ps and then to 100 K, and relaxed it. r²SCAN at 500 eV (PAW, Γ point, dipole correction) then relaxed it for up to 12 steps, towards 0.12 eV/Å. Atoms tagged 0 stayed where the potentials put them, and those tagged 2 moved as one body. The undoped stacks' and crystalline oxides' values were calculated beforehand in the DFT code, with the same PAW files. A threshold shift is the vacuum step of a blank, which is the same stack with a layer of HfO₂, less this stack's. In trials with C alone, no chain of bonds joined the silica to the hafnia in 12 of 16 cells. The shift of such a cell is that of two separate faces with the oxide between them, and not of a bonded gate stack. About half of the carbon was free CO₂.", "check_against_measurements": "This method missed its check: for six elements, differences between mean shifts were 0.32 V off, where 0.25 was allowed and predicting no change gives 0.44. That supports a large change's direction, and not its size. The other quantities are unchecked. No measured shift was compared for C.", "limits": "There is no silicon channel, gate metal or fixed charge, and the layer was put at the interface by hand. The potentials have no explicit long-range electrostatics. PET-MAD's energies favour large dipoles more than r²SCAN's do, so it probably exaggerates differences between layers. The slab's free faces can set its gap. The melt's height is fixed by an assumed volume for each oxide, which the added thickness mostly repeats.", "note": "This is one small glass. Its step scatters from glass to glass by 0.6 to 1.2 V, depending on the layer, so only the mean of many is a prediction. A state's shares are as the DFT code divides it among the atoms, and another division would give other shares.", "zero_of_the_shifts": "The blank only adds HfO₂ to HfO₂, which should shift nothing, yet its vacuum step lies 0.26 ± 0.05 V from that of the stack with no layer, for an unknown cause. So the zero of these shifts is unsure by about that much, and those from the blank were mostly more negative than the measured ones.", "r2SCAN": {"vacuum_step_hafnia_less_silica_eV": -1.463, "slab_gap_eV": 4.01, "highest_filled_state_shares": {"O": 0.96, "Si": 0.0, "Hf": 0.03, "C": 0.01}, "lowest_empty_state_shares": {"O": 0.4, "Si": 0.0, "Hf": 0.59, "C": 0.01}, "threshold_shift_V": 0.125, "largest_force_left_eV_per_angstrom": 0.046, "dopants": {"C": {"effective_coordination_number": 2.55, "oxygen_bond_angstrom": 1.233, "share_of_its_oxygens_on_Si": 0.14, "share_of_its_oxygens_on_Hf": 0.57}}, "Si_O_Si_bridges": 45, "oxygens_on_one_Si": 6, "O_O_bonds": 0}, "structure_from_the_learned_potentials": {"cell_angstrom": [10.5, 10.5, 31.0], "elements": "O Si O O O O Si O O O Si O O O Si O O Si O Si O Si O O O Si O Si Si O Si Si O O O O Si O O O O O Si O O O O O Si Si Si Si O O O O O O O O Si O O Si Si Si O O Si O Si O Hf O O O Hf Hf Hf O O O Hf Hf O O O Hf Hf O O Hf O O O O Hf O O Hf Hf Hf O O O O O O Hf O Hf O O O O O Hf O Hf Hf O Hf O Hf O O O O O O Hf O Hf O O O O O Hf Hf O O O O O C O C O C O C O C O O O O O C O C O O O O O C", "tags": "101011110110010110111010100010111101110000100001001010100100000101101100222222211122122112121111122112221122211121212121212121212211221212111211111111111111111111111111", "positions_angstrom": [[4.396, 1.425, 14.863], [9.276, 6.598, 9.181], [8.155, 1.273, 11.546], [2.996, 5.014, 5.464], [5.941, 2.622, 10.97], [5.037, 8.696, 14.334], [10.498, 4.261, 13.538], [10.016, 2.765, 13.02], [1.563, 6.036, 7.195], [8.571, 6.245, 10.587], [9.438, 2.283, 11.564], [9.256, 2.443, 7.748], [2.486, 1.594, 9.188], [5.239, 10.195, 16.589], [8.118, 1.306, 7.637], [7.07, 8.508, 16.01], [4.27, 4.126, 12.482], [5.619, 5.34, 8.735], [3.872, 0.786, 11.946], [4.281, 10.058, 10.869], [6.922, 4.766, 12.187], [3.418, 9.474, 7.718], [2.506, 2.324, 13.434], [8.483, 7.932, 8.663], [2.828, 10.081, 13.928], [4.455, 5.193, 6.167], [5.246, 6.572, 5.804], [1.819, 4.564, 6.531], [4.491, 1.132, 16.488], [4.248, 5.209, 7.825], [3.452, 1.037, 13.543], [1.4, 2.514, 9.982], [1.553, 4.628, 13.136], [8.894, 3.647, 10.842], [0.328, 7.123, 9.127], [4.011, 8.757, 11.889], [5.434, 8.724, 15.922], [2.288, 3.385, 10.992], [0.644, 3.569, 9.036], [4.739, 2.2, 7.881], [10.146, 8.079, 6.753], [4.772, 8.794, 7.142], [8.433, 5.011, 11.62], [6.522, 4.073, 8.216], [7.016, 1.912, 6.603], [3.622, 9.763, 9.321], [6.17, 6.789, 8.263], [5.862, 10.455, 10.682], [5.922, 2.996, 7.125], [5.887, 7.631, 6.889], [6.81, 1.286, 10.58], [8.675, 8.676, 7.237], [8.82, 2.122, 17.373], [8.685, 10.321, 7.286], [0.215, 1.668, 10.739], [0.257, 4.085, 6.428], [2.465, 3.141, 7.053], [9.484, 5.295, 12.798], [2.119, 8.528, 7.571], [7.323, 1.287, 9.052], [10.026, 3.853, 7.882], [3.101, 0.407, 6.985], [5.366, 3.873, 5.865], [3.654, 8.749, 13.49], [0.922, 7.451, 7.634], [5.586, 4.121, 11.5], [5.27, 5.155, 10.28], [9.201, 5.213, 8.282], [2.695, 3.651, 12.519], [2.716, 7.507, 14.078], [3.167, 1.871, 7.733], [7.318, 8.254, 6.399], [9.713, 2.436, 24.006], [8.358, 9.44, 25.467], [3.107, 5.936, 25.477], [8.358, 5.936, 25.468], [9.726, 5.935, 24.0], [7.056, 4.184, 25.106], [9.726, 9.438, 23.998], [6.688, 3.915, 19.738], [6.619, 2.468, 21.731], [1.593, 9.443, 21.699], [1.811, 7.686, 25.107], [7.063, 7.687, 25.098], [1.194, 4.485, 19.745], [8.299, 0.7, 23.517], [5.908, 2.438, 25.535], [0.071, 6.383, 20.219], [7.74, 7.514, 21.482], [3.05, 4.179, 23.526], [4.204, 3.781, 20.298], [1.803, 0.688, 25.114], [2.044, 2.475, 21.666], [9.368, 5.802, 21.898], [6.777, 5.697, 21.692], [7.169, 9.526, 21.729], [5.41, 5.616, 20.062], [0.656, 2.436, 25.536], [5.578, 4.184, 23.722], [2.554, 0.635, 21.273], [2.616, 4.374, 21.371], [4.474, 5.937, 24.004], [0.33, 4.184, 23.724], [5.918, 5.942, 25.526], [2.0, 0.598, 19.139], [8.662, 5.25, 17.313], [3.062, 7.689, 23.522], [5.577, 0.69, 23.722], [4.461, 2.438, 24.013], [4.345, 0.943, 20.457], [3.013, 7.621, 18.067], [4.095, 5.996, 21.759], [5.919, 9.435, 25.528], [6.994, 6.03, 18.524], [5.588, 7.688, 23.71], [10.117, 1.163, 15.706], [7.056, 0.689, 25.105], [2.224, 9.546, 17.539], [4.473, 9.438, 24.006], [5.484, 9.592, 20.395], [3.099, 2.439, 25.495], [2.742, 7.859, 21.319], [8.3, 4.178, 23.518], [8.027, 4.148, 21.364], [0.666, 5.94, 25.531], [6.101, 7.674, 20.267], [3.107, 9.44, 25.478], [1.555, 7.605, 19.61], [0.33, 0.691, 23.723], [3.048, 0.7, 23.527], [5.512, 2.338, 19.511], [9.679, 0.176, 20.391], [1.805, 4.184, 25.113], [8.35, 2.438, 25.486], [8.824, 5.174, 19.529], [0.34, 7.687, 23.714], [9.251, 2.478, 21.796], [8.313, 7.689, 23.513], [7.844, 0.998, 21.486], [10.113, 6.145, 16.152], [4.246, 9.362, 21.961], [0.666, 9.434, 25.529], [8.2, 6.746, 15.12], [4.561, 7.718, 16.775], [1.52, 6.142, 21.675], [8.114, 5.488, 18.43], [9.248, 7.891, 20.322], [0.022, 9.004, 11.802], [0.571, 5.745, 18.072], [9.473, 1.653, 16.533], [3.835, 6.086, 18.945], [8.115, 7.723, 15.903], [1.17, 8.986, 11.631], [2.382, 0.21, 17.989], [1.6, 3.78, 17.625], [10.332, 4.507, 15.112], [6.774, 0.662, 19.728], [10.013, 9.761, 18.293], [5.22, 2.137, 17.521], [9.845, 10.157, 19.346], [9.377, 9.034, 11.961], [1.668, 7.296, 14.844], [3.809, 8.737, 19.582], [9.125, 7.976, 16.654], [0.512, 7.222, 14.377], [1.791, 7.033, 16.115], [2.951, 1.089, 17.168], [1.172, 4.572, 18.408]]}, "structure_after_r2SCAN": {"cell_angstrom": [10.5, 10.5, 31.0], "elements": "O Si O O O O Si O O O Si O O O Si O O Si O Si O Si O O O Si O Si Si O Si Si O O O O Si O O O O O Si O O O O O Si Si Si Si O O O O O O O O Si O O Si Si Si O O Si O Si O Hf O O O Hf Hf Hf O O O Hf Hf O O O Hf Hf O O Hf O O O O Hf O O Hf Hf Hf O O O O O O Hf O Hf O O O O O Hf O Hf Hf O Hf O Hf O O O O O O Hf O Hf O O O O O Hf Hf O O O O O C O C O C O C O C O O O O O C O C O O O O O C", "tags": "101011110110010110111010100010111101110000100001001010100100000101101100222222211122122112121111122112221122211121212121212121212211221212111211111111111111111111111111", "positions_angstrom": [[4.624, 1.26, 14.574], [9.276, 6.598, 9.181], [8.17, 1.176, 11.525], [2.996, 5.014, 5.464], [5.966, 2.566, 10.967], [5.183, 8.577, 14.061], [10.586, 4.103, 13.408], [10.101, 2.628, 12.89], [1.563, 6.036, 7.195], [8.579, 6.204, 10.578], [9.44, 2.19, 11.467], [9.256, 2.443, 7.748], [2.486, 1.594, 9.188], [5.411, 9.991, 16.334], [8.118, 1.306, 7.637], [7.267, 8.397, 15.72], [4.317, 4.04, 12.458], [5.619, 5.34, 8.735], [3.86, 0.723, 11.806], [4.328, 10.004, 10.791], [6.968, 4.705, 12.172], [3.418, 9.474, 7.718], [2.571, 2.21, 13.398], [8.483, 7.932, 8.663], [2.928, 9.951, 13.808], [4.455, 5.193, 6.167], [5.246, 6.572, 5.804], [1.819, 4.564, 6.531], [4.729, 0.95, 16.18], [4.248, 5.209, 7.825], [3.519, 0.918, 13.403], [1.385, 2.483, 9.957], [1.637, 4.542, 13.097], [8.873, 3.563, 10.778], [0.328, 7.123, 9.127], [4.056, 8.667, 11.717], [5.633, 8.547, 15.626], [2.278, 3.311, 10.991], [0.644, 3.569, 9.036], [4.739, 2.2, 7.881], [10.146, 8.079, 6.753], [4.772, 8.794, 7.142], [8.465, 4.936, 11.573], [6.522, 4.073, 8.216], [7.016, 1.912, 6.603], [3.622, 9.763, 9.321], [6.17, 6.789, 8.263], [5.911, 10.388, 10.652], [5.922, 2.996, 7.125], [5.887, 7.631, 6.889], [6.825, 1.233, 10.574], [8.675, 8.676, 7.237], [9.692, 2.101, 17.493], [8.685, 10.321, 7.286], [0.187, 1.581, 10.607], [0.257, 4.085, 6.428], [2.465, 3.141, 7.053], [9.585, 5.163, 12.698], [2.119, 8.528, 7.571], [7.323, 1.287, 9.052], [10.026, 3.853, 7.882], [3.101, 0.407, 6.985], [5.366, 3.873, 5.865], [3.756, 8.64, 13.311], [0.922, 7.451, 7.634], [5.631, 4.07, 11.486], [5.296, 5.121, 10.282], [9.201, 5.213, 8.282], [2.76, 3.548, 12.496], [2.835, 7.36, 13.805], [3.167, 1.871, 7.733], [7.318, 8.254, 6.399], [9.949, 2.153, 23.501], [8.594, 9.157, 24.962], [3.343, 5.653, 24.972], [8.593, 5.652, 24.963], [9.961, 5.652, 23.495], [7.292, 3.9, 24.601], [9.961, 9.154, 23.493], [6.912, 3.663, 19.272], [6.836, 2.156, 21.209], [1.81, 9.137, 21.248], [2.047, 7.403, 24.602], [7.298, 7.404, 24.593], [1.361, 4.146, 19.318], [8.535, 0.417, 23.011], [6.144, 2.155, 25.03], [0.279, 6.117, 19.748], [7.948, 7.239, 20.99], [3.285, 3.895, 23.02], [4.441, 3.506, 19.882], [2.039, 0.405, 24.609], [2.291, 2.178, 21.186], [9.595, 5.518, 21.405], [6.994, 5.416, 21.225], [7.385, 9.244, 21.238], [5.613, 5.343, 19.611], [0.891, 2.153, 25.031], [5.814, 3.901, 23.217], [2.774, 0.325, 20.808], [2.829, 4.083, 20.898], [4.709, 5.653, 23.499], [0.565, 3.901, 23.218], [6.153, 5.658, 25.021], [2.146, 0.244, 18.721], [8.771, 4.943, 16.864], [3.298, 7.405, 23.017], [5.813, 0.407, 23.217], [4.697, 2.154, 23.508], [4.553, 0.65, 19.963], [3.219, 7.346, 17.643], [4.317, 5.731, 21.297], [6.154, 9.152, 25.023], [7.128, 5.769, 18.064], [5.824, 7.405, 23.205], [10.809, 1.309, 15.618], [7.292, 0.406, 24.6], [2.493, 9.312, 17.034], [4.708, 9.155, 23.501], [5.706, 9.316, 19.895], [3.335, 2.156, 24.99], [2.963, 7.57, 20.841], [8.536, 3.894, 23.013], [8.254, 3.878, 20.871], [0.902, 5.657, 25.026], [6.295, 7.394, 19.801], [3.343, 9.156, 24.973], [1.729, 7.356, 19.12], [0.565, 0.408, 23.218], [3.284, 0.417, 23.022], [5.756, 2.07, 19.124], [9.929, -0.117, 19.892], [2.04, 3.9, 24.608], [8.586, 2.155, 24.98], [8.977, 4.966, 19.074], [0.576, 7.404, 23.208], [9.469, 2.2, 21.286], [8.549, 7.405, 23.008], [8.093, 0.701, 20.977], [10.263, 5.968, 15.876], [4.468, 9.091, 21.463], [0.901, 9.15, 25.024], [8.401, 6.676, 14.787], [4.811, 7.457, 16.416], [1.742, 5.868, 21.183], [8.248, 5.225, 17.977], [9.46, 7.626, 19.844], [-0.031, 8.904, 11.875], [0.743, 5.412, 17.665], [10.258, 1.725, 16.546], [3.974, 5.797, 18.554], [8.264, 7.55, 15.675], [1.1, 9.001, 11.624], [2.607, -0.06, 17.574], [1.898, 3.516, 17.206], [10.43, 4.269, 14.98], [7.012, 0.375, 19.233], [10.256, 9.656, 17.716], [5.498, 1.98, 17.13], [10.095, 9.968, 18.803], [9.338, 8.821, 12.113], [1.8, 7.129, 14.568], [4.008, 8.474, 19.118], [9.169, 7.661, 16.581], [0.63, 7.115, 14.132], [1.958, 6.786, 15.811], [3.211, 0.896, 16.884], [1.393, 4.256, 17.994]]}, "run_times": ["melt and quench of 2 cells with the learned potential PET-MAD, 64 runs (168 atoms): 2,936 to 5,599 s each on 4 vCPUs (AMD EPYC).", "r²SCAN relaxation, 125 runs (168 atoms): 223 to 1,000 s each on 16 vCPUs (AMD EPYC, Intel Xeon).", "HSE06 single point, 3 runs (168 atoms): 396 to 629 s each on 16 vCPUs (AMD EPYC).", "r²SCAN relaxation (168 atoms): 431 s on 16 vCPUs (AMD EPYC)."]}